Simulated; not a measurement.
{"title": "F₂ breaking its F–F bond, on bare Si(111), with adatoms and rest atoms (2×2)", "sort": "an etchant's dissociation", "process": "chemical etching, by neutral molecules or atoms in a vacuum, with no ions, light or solvent", "equation": "the surface + F₂(g) → 2 F (each on 1 Si)", "notation": "A star marks an atom that is bound to the rest of the solid, a dot a dangling bond, and (g) one molecule or atom in the gas.", "surface": "bare Si(111), with adatoms and rest atoms (2×2).", "molecules": ["F₂, fluorine"], "series": [{"series": "A molecule breaks one of its bonds on a bare surface (the surface: bare Si(111), with adatoms and rest atoms (2×2))", "what_changes": "the etchant", "here": "F₂"}, {"series": "A molecule breaks one of its bonds on a bare surface (the etchant: F₂)", "what_changes": "the surface and its site", "here": "bare Si(111), with adatoms and rest atoms (2×2)"}], "method": {"slab": "The slab was cut from the bulk crystal, with 3 bilayers, adatoms on T4 sites and an H-capped back. The lowest bilayer and its H are held. For this record DFT relaxed all but the 36 held atoms of the slab's 87 (Si₇₅H₁₂), in a periodic cell of 13.31 by 13.31 Å at 120° (1.54 nm²) that is 25 Å high.", "dft": "Plane-wave PAW DFT, with a cutoff of 570 eV (around which the plane waves fade out), a 2×2 mesh of k-points shifted from Γ by 0.5 and 0.5 of a step, Gaussian smearing of 0.01 eV and a dipole correction. Each gas is one molecule in a box, at the same cutoff. Structures were converged on r²SCAN+rVV10's own forces, to 0.03 eV/Å unless a doubt says otherwise, by our optimiser, in which a learned potential only chooses the next point. Each energy is then a single point with a search for lower electronic states, magnetic ones included. The values in HSE06-D3(BJ), rev-vdW-DF2 and RPBE are such single points on r²SCAN+rVV10's structures, and not those methods' own minima or saddles. RPBE has no dispersion term, so can put a state that dispersion binds, as it does a large adsorbed molecule, far too high.", "search": "Paths were searched with the potential PET-MAD (PET-MAD-S 1.6, learned from r²SCAN without spin), with D3(BJ) added. From 4 choices of reacting atoms it relaxed 80 poses with the bonds half made, tried to climb from 16 of them to saddles, and drove the bonds from 10 other starts, and found 10 paths, repeats included. The choices were of these sorts: with only F drawn to Si; with F drawn to Si and F to Si. One of the lowest paths was then tried in DFT. A lower path, or another reaction altogether, may exist. Any barrier between the gas and the path's start wasn't searched for in DFT. Beside those counts, a second search from 40 new starts, with another learned potential, offered DFT no further path. The lowest product was sought from poses of the whole gas, and then by 382 relaxations in another learned potential, with the fragments set down at random sites or as in like cases' products. DFT relaxed 2 of the forms that those searches gave, and 1 more, built by rule from this or like cases' products. The times that are listed leave out those searches' runs on the potentials.", "zero_point_terms": "They are harmonic, from the vibrations of 11 atoms at and around the reacting bonds, with all the others held."}, "known_errors": ["This sort of step hasn't been checked against measurements. Where 17 saddles from the same search were set against experiments, mostly for small molecules on silicon and metals, r²SCAN+rVV10's energy from the gas was off by 0.38 eV on average (70% of their mean size), and too low in 16.", "In a random 44 steps with a whole barrier, a harder search from another seed moved that by a mean 0.04 eV (3%), and lowered no highest saddle by over 0.05 eV, but in two it found only a barrier 0.3 or 0.5 eV (5 or 48%) higher. Of eight with a partial or stray path, it lowered one by 1.05 eV (75% of those barriers' mean). Of 11 with no barrier, it gave a saddle in one. ", "Energies are electronic ones, extrapolated to no smearing, with no zero-point, thermal or entropy terms and no spin–orbit coupling. They hold for this slab and coverage, and the slab's size wasn't varied for this case."], "doubts": ["Some of these results are doubtful; see the notes after them."], "reacting_bonds": {"mechanism_searched": "One F–F bond parts. The halves were drawn towards open atoms of the surface, but are free to end anywhere, or to part further.", "site_and_mechanism": "with F drawn to Si and F to Si", "bonds_to_break": ["F88–F89"], "pairs_that_the_search_drew_together": ["Si62–F88", "Si73–F89"]}, "outcome": "No barrier was found along this path. DFT followed it downhill to the reacted state. It starts 2.14 eV below the reactants apart, with the gas's nearest atom 2.0 Å from one of the surface's.", "values": [{"quantity": "barrier from the path's start to its end", "definition": "No saddle was found, in r²SCAN+rVV10. The other methods didn't test that.", "eV": {"r²SCAN+rVV10": 0.0}}, {"quantity": "reaction energy", "definition": "The energy of the path's end less that of the reactants apart. It's negative where the step releases energy. The product is the minimum in which this path ends, and may not be the lowest.", "eV": {"r²SCAN+rVV10": -9.6, "HSE06-D3(BJ)": -9.53, "rev-vdW-DF2": -9.06, "RPBE": -8.71}, "agreement": "The slab's 3 methods with dispersion agree on the sign, and span 0.54 eV, or 6% of r²SCAN+rVV10's value. RPBE, without dispersion, has the same sign as r²SCAN+rVV10.", "zero_point_term_to_add_eV": {"r²SCAN+rVV10": 0.1}}], "notes": ["A separate search over sites and conformers found no product of this equation alone that lies more than 0.05 eV below this path's."], "states": {"about": "All of these are r²SCAN+rVV10's, unless a key names another method. An atom's number is its place in the cell, and a bonded neighbour is any atom within about 1.3 times the sum of the covalent radii, which at a saddle can be a mere contact. Energies count from the surface before the step, with any arriving gas far away. Bader's charges are left out where their basins were doubtful, and on a slab with covalent bonds between like atoms, where their signs can mislead. Löwdin's are on another scale, and are too positive by the electrons that their orbitals miss, as their mean shows. A slab's gap and edges are those of the whole thin slab at its k-points, surface states and underside included, so they aren't the material's own. Those points omit Γ, so they can overstate even the slab's gap, and serve only to compare states. Where a molecule has no bound empty level, its LUMO is a state of its box. The dipole is the whole cell's, and is positive where its positive end is on top.", "in_order": [{"state": "the surface before the step", "is": "a minimum", "bonded_neighbours_Å": {"Si62": "Si59 2.35, Si51 2.35, Si50 2.35", "Si73": "Si49 2.40, Si64 2.47, Si61 2.47, Si65 2.47"}, "loewdin_charges_e": {"Si62": -0.18, "Si73": 0.15, "mean of all atoms": 0.04}, "gap_eV": {"r²SCAN+rVV10": 0.81, "HSE06-D3(BJ)": 1.13}, "band_edges_from_the_vacuum_eV": {"r²SCAN+rVV10": {"highest_filled": -5.11, "lowest_empty": -4.31}, "HSE06-D3(BJ)": {"highest_filled": -5.25, "lowest_empty": -4.11}}, "dipole_e_Å": -0.2}, {"state": "the arriving gas", "is": "a molecule of F₂", "lengths_Å": {"F88–F89": 1.4}, "bonded_neighbours_Å": {"F88": "F89 1.40", "F89": "F88 1.40"}, "loewdin_charges_e": {"F88": 0.02, "F89": 0.02, "mean of all atoms": 0.02}, "homo_lumo_gap_eV": {"r²SCAN+rVV10": 4.73, "HSE06-D3(BJ)": 7.19}}, {"state": "the path's start", "is": "no minimum, but the point from which DFT's free relaxation began, as the potential's search placed it", "energy_eV": -2.14, "lengths_Å": {"F88–F89": 2.7, "Si62–F88": 4.05, "Si73–F89": 1.99}, "other_bonds_since_the_reactants": "Si64–Si73 parted"}, {"state": "the path's end", "is": "a minimum", "energy_eV": -9.6, "lengths_Å": {"F88–F89": 4.64, "Si62–F88": 1.62, "Si73–F89": 1.6}, "bonded_neighbours_Å": {"Si62": "F88 1.62, Si51 2.34, Si50 2.34, Si59 2.34", "Si73": "F89 1.60, Si61 2.45, Si65 2.45, Si64 2.45, Si49 2.62", "F88": "Si62 1.62", "F89": "Si73 1.60"}, "loewdin_charges_e": {"Si62": 0.71, "Si73": 0.74, "F88": -0.48, "F89": -0.46, "mean of all atoms": 0.04}, "gap_eV": {"r²SCAN+rVV10": 0.71, "HSE06-D3(BJ)": 1.04}, "dipole_e_Å": -0.39}]}, "structures": {"about": "Positions in Å of the reacting groups and the atoms that hold them, with the vacuum along +z. The minima and saddles are r²SCAN+rVV10's. The slab is periodic in its plane, so two bonded atoms may be printed a cell apart.", "the path's start": "Si49 4.38 -3.70 13.64; Si50 4.38 0.11 13.92; Si51 1.07 2.02 13.90; Si59 1.07 -1.81 13.92; Si61 2.31 -3.68 14.75; Si62 2.17 0.12 14.59; Si64 5.40 -5.45 14.77; Si65 5.41 -1.88 14.72; Si73 4.17 -3.25 16.47; F88 3.06 -0.20 18.53; F89 3.93 -2.75 18.38", "the path's end": "Si49 4.44 -3.84 13.31; Si50 4.45 -0.03 13.89; Si51 1.11 1.93 13.87; Si59 1.13 -1.94 13.89; Si61 2.42 -3.87 14.54; Si62 2.22 0.00 14.60; Si64 5.45 -5.60 14.54; Si65 5.48 -2.11 14.54; Si73 4.44 -3.85 15.93; F88 2.21 0.02 16.22; F89 4.44 -3.83 17.53"}, "notes_on_the_results": {"doubts": ["The (2×2) pattern is a model of the real face's larger 7×7 reconstruction.", "The total spin changes between the reactants apart and the path's start. The crossing between the spin states wasn't calculated, and may lie higher or slow the step.", "The total spin changes between the path's start and the path's end. The crossing between the spin states wasn't calculated, and may lie higher or slow the step."]}, "run_times": ["search for the step's paths with the learned potential PET-MAD and D3(BJ) (89 atoms): 1,103 s on 16 vCPUs (Intel Xeon).", "starts for a second search with the learned potential PET-MAD and D3(BJ) (89 atoms): 269 s on 8 vCPUs (AMD EPYC).", "searches for saddles and their ends with a learned potential, and not DFT (89 atoms): 119 s on one shared H100.", "r²SCAN+rVV10 relaxation, with the learned potential PET-MAD choosing the steps, 5 runs (87 to 89 atoms): 53 to 281 s each on 16 vCPUs (AMD EPYC 9755, Intel Xeon, Intel Xeon 6975P-C, Intel Xeon Platinum 8488C).", "r²SCAN+rVV10 single point, with a search for lower electronic states, 9 runs (87 to 89 atoms): 171 to 1,389 s each on 16 vCPUs (AMD EPYC, AMD EPYC 9755, Intel Xeon).", "r²SCAN+rVV10 relaxation of a molecule in the DFT code, with the learned potential PET-MAD choosing the steps (2 atoms): 16 s on 8 vCPUs (AMD EPYC).", "r²SCAN+rVV10 single point of a molecule in the DFT code, with a search for lower electronic states (2 atoms): 18 s on 8 vCPUs (AMD EPYC).", "r²SCAN+rVV10 search for saddles and their ends in the DFT code, with the learned potential PET-MAD choosing the steps, 2 runs (89 atoms): 388 to 3,036 s each on 16 vCPUs (Intel Xeon).", "rev-vdW-DF2 single point of a molecule in the DFT code, with a search for lower electronic states (2 atoms): 8 s on 8 vCPUs (AMD EPYC).", "RPBE single point of a molecule in the DFT code, with a search for lower electronic states (2 atoms): 5 s on 8 vCPUs (AMD EPYC).", "HSE06-D3(BJ) single point of a molecule in the DFT code, with a search for lower electronic states (2 atoms): 14 s on 8 vCPUs (AMD EPYC).", "rev-vdW-DF2 single point, with a search for lower electronic states, 2 runs (87 to 89 atoms): 83 to 128 s each on 16 vCPUs (AMD EPYC).", "RPBE single point, with a search for lower electronic states, 2 runs (87 to 89 atoms): 98 to 121 s each on 16 vCPUs (AMD EPYC, AMD EPYC 9755).", "HSE06-D3(BJ) single point, with a search for lower electronic states (87 atoms): 17 s on one H100.", "HSE06-D3(BJ) single point, with a search for lower electronic states (89 atoms): 1,117 s on 16 vCPUs (Intel Xeon).", "r²SCAN+rVV10 force constants by finite differences in the DFT code, 2 runs (87 to 89 atoms): 583 to 870 s each on 16 vCPUs (AMD EPYC, Intel Xeon).", "r²SCAN+rVV10 force constants by finite differences in the DFT code (2 atoms): 20 s on 8 vCPUs (AMD EPYC)."]}